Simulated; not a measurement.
{"material": "amorphous Ta₀.₆Ti₀.₄O₂.₃ on Si", "family": "amorphous insulators on silicon, germanium and other cubic channels", "design": {"channel": "Si", "host": "Ta", "guest": "Ti", "share": 0.4, "nitrogen": 0}, "what": "one cell of amorphous Ta₀.₆Ti₀.₄O₂.₃", "formula": "Ta18Ti12O69", "method": "Quenched from the melt with the learned potential PET-MAD, which also gave the vibrations, and relaxed with its cell in r²SCAN (our DFT code). The gap with vibrations is from one snapshot, so its difference from the gap at rest is noisy. A gap is at Γ. It passes over one filled level for every 20 anions, and up to as many empty ones that are spread over fewer than ten atoms. The optical permittivity is from r²SCAN in VASP.", "check_against_measurements": {"summary": "This method failed its check, against internal photoemission from one group on 12 channels and photoemission from seven groups on silicon. Between channels, a change in the insulator's conduction edge over the channel's valence edge was 0.68 eV off (root mean square), where 0.5 was allowed and predicting no change gives 0.70. A change of insulator was 0.69 eV off for electrons, against 0.64, and 0.87 for holes, against 0.92. Without silica, both were about twice as far off as predicting no change. Against internal photoemission, the conduction edges of insulators other than silica lay 0.5 eV too low on silicon, on average, and 0.5 eV too high on germanium. Barriers for holes were 0.7 eV too high on average, and Al₂O₃'s and HfO₂'s on silicon 0.9 to 2.3 eV too high. Nine of the alloy channels weren't compared, SiGe among them. The channel's gap, which the barrier for electrons subtracts, is unchecked, as are the density, the permittivity and the bonds.", "properties": {}}, "caveats": ["By our own rule, a cell is partly crystallised if its cations' strongest Bragg peak is over half a perfect crystal's. Glassy ones have 0.15 to 0.4 of it, and some lie between.", "The hybrid's gaps of these glasses can miss those of real films by about 2 eV either way. Silica's is 9.9 eV against a measured 8.9 (Afanas'ev and Stesmans, 2000)."], "quench_ps": 14.4, "partly_crystallised": false, "density_g_cm3": 5.398, "optical_permittivity_zz": 3.938, "gap_ev": {"r2scan": 3.696, "hse06": 4.888, "dielectric_dependent_pbe0": 5.695, "dielectric_dependent_pbe0_with_vibrations": 5.433}, "cations": {"Ta": {"anions_around": 5.444, "median_bond_angstrom": 1.949}, "Ti": {"anions_around": 5.0, "median_bond_angstrom": 1.874}}, "largest_force_left_ev_angstrom": 0.034, "structure_from_learned_potential": {"lattice_angstrom": [[11.477, 0.0, 0.0], [0.0, 11.477, 0.0], [0.0, 0.0, 11.477]], "sites_fractional": [["O", 0.2039, 0.2811, 0.8959], ["Ti", 0.8602, 0.7688, 0.8399], ["O", 0.1034, 0.4501, 0.748], ["O", 0.505, 0.0805, 0.9456], ["Ti", 0.289, 0.6311, 0.1757], ["O", 0.2387, 0.9229, 0.2653], ["O", 0.3843, 0.7457, 0.2033], ["Ti", 0.0633, 0.9643, 0.9753], ["O", 0.5605, 0.8569, 0.296], ["O", 0.3515, 0.4349, 0.787], ["Ta", 0.8278, 0.6335, 0.5125], ["O", 0.8958, 0.8672, 0.9586], ["O", 0.989, 0.3583, 0.9049], ["O", 0.4907, 0.0637, 0.2768], ["O", 0.0931, 0.9305, 0.5734], ["Ta", 0.3285, 0.7086, 0.87], ["Ta", 0.6531, 0.7117, 0.2695], ["Ta", 0.1126, 0.6323, 0.4117], ["O", 0.5486, 0.9625, 0.73], ["Ta", 0.4269, 0.0111, 0.818], ["O", 0.093, 0.9177, 0.8256], ["O", 0.0799, 0.2868, 0.1168], ["O", 0.4868, 0.7563, 0.6281], ["Ta", 0.0973, 0.2711, 0.7713], ["O", 0.1419, 0.7037, 0.2358], ["O", 0.8083, 0.2439, 0.0228], ["O", 0.279, 0.6396, 0.0098], ["O", 0.7576, 0.9876, 0.2535], ["O", 0.7133, 0.5676, 0.2113], ["O", 0.6079, 0.9542, 0.4961], ["O", 0.1381, 0.1221, 0.695], ["O", 0.4104, 0.961, 0.1039], ["Ta", 0.9336, 0.3395, 0.0643], ["O", 0.2612, 0.5645, 0.3444], ["O", 0.3753, 0.908, 0.4378], ["O", 0.904, 0.8492, 0.713], ["O", 0.2984, 0.1647, 0.1879], ["O", 0.7083, 0.7319, 0.831], ["O", 0.9107, 0.4979, 0.0924], ["O", 0.7617, 0.7362, 0.3794], ["Ti", 0.2111, 0.2142, 0.0621], ["Ta", 0.8572, 0.4913, 0.2585], ["Ta", 0.2568, 0.4868, 0.6551], ["O", 0.4361, 0.1914, 0.5446], ["O", 0.6596, 0.161, 0.4097], ["O", 0.2272, 0.0937, 0.4756], ["Ti", 0.6009, 0.6744, 0.7265], ["O", 0.373, 0.1678, 0.7742], ["Ta", 0.9362, 0.4846, 0.7824], ["Ti", 0.3856, 0.3034, 0.8655], ["O", 0.9415, 0.3061, 0.6946], ["O", 0.9729, 0.7024, 0.4807], ["O", 0.2603, 0.6397, 0.7376], ["O", 0.9766, 0.1256, 0.8333], ["O", 0.5302, 0.6292, 0.364], ["O", 0.8755, 0.0705, 0.6391], ["O", 0.7841, 0.433, 0.8283], ["Ti", 0.854, 0.1803, 0.7452], ["Ta", 0.4743, 0.9055, 0.5725], ["O", 0.5919, 0.5191, 0.7229], ["O", 0.3429, 0.876, 0.8673], ["O", 0.5428, 0.3299, 0.8778], ["Ta", 0.1917, 0.9311, 0.4334], ["O", 0.9769, 0.9903, 0.1215], ["O", 0.4791, 0.6755, 0.8544], ["O", 0.374, 0.2577, 0.0212], ["O", 0.6511, 0.3161, 0.6166], ["Ta", 0.8149, 0.9109, 0.1151], ["O", 0.1985, 0.7663, 0.4598], ["O", 0.1426, 0.5351, 0.5384], ["O", 0.3696, 0.4884, 0.5334], ["O", 0.8677, 0.3347, 0.2327], ["O", 0.9194, 0.789, 0.1904], ["O", 0.1374, 0.8508, 0.0494], ["Ti", 0.4017, 0.9017, 0.2498], ["O", 0.3453, 0.9922, 0.6529], ["Ta", 0.0101, 0.9803, 0.6977], ["O", 0.2219, 0.3084, 0.6455], ["Ti", 0.6789, 0.1612, 0.9809], ["O", 0.9447, 0.6297, 0.8534], ["O", 0.1723, 0.0789, 0.9983], ["O", 0.7335, 0.0197, 0.0134], ["O", 0.7088, 0.6919, 0.6052], ["O", 0.3976, 0.5083, 0.2002], ["Ti", 0.2823, 0.1498, 0.6076], ["Ta", 0.4459, 0.1238, 0.1184], ["Ti", 0.63, 0.0098, 0.3434], ["Ta", 0.567, 0.2628, 0.4888], ["O", 0.7926, 0.5048, 0.4193], ["Ta", 0.0673, 0.8538, 0.2039], ["O", 0.7004, 0.7914, 0.1278], ["O", 0.5932, 0.1986, 0.1131], ["O", 0.5125, 0.3715, 0.3786], ["O", 0.0024, 0.5406, 0.3173], ["O", 0.0469, 0.9291, 0.3517], ["Ta", 0.422, 0.5111, 0.3647], ["O", 0.8929, 0.5389, 0.6357], ["Ti", 0.6484, 0.3788, 0.77], ["O", 0.7114, 0.1963, 0.8156]]}, "structure_after_r2scan": {"lattice_angstrom": [[11.413, -0.113, 0.024], [-0.113, 11.544, 0.018], [0.024, 0.018, 11.526]], "sites_fractional": [["O", 0.1994, 0.2796, 0.8949], ["Ti", 0.8623, 0.7677, 0.841], ["O", 0.1037, 0.4494, 0.7475], ["O", 0.5025, 0.0798, 0.9444], ["Ti", 0.2905, 0.6301, 0.1772], ["O", 0.2416, 0.9204, 0.269], ["O", 0.3874, 0.7449, 0.2057], ["Ti", 0.0662, 0.958, 0.9791], ["O", 0.5632, 0.86, 0.2978], ["O", 0.3501, 0.4342, 0.787], ["Ta", 0.8266, 0.6308, 0.5113], ["O", 0.8976, 0.8648, 0.9618], ["O", 0.9869, 0.3633, 0.9052], ["O", 0.491, 0.0631, 0.2741], ["O", 0.0941, 0.9295, 0.5761], ["Ta", 0.3288, 0.707, 0.8711], ["Ta", 0.6507, 0.7123, 0.2711], ["Ta", 0.1131, 0.629, 0.4128], ["O", 0.5487, 0.9648, 0.7308], ["Ta", 0.424, 0.0107, 0.8162], ["O", 0.0899, 0.9229, 0.8265], ["O", 0.0775, 0.2851, 0.1155], ["O", 0.4896, 0.7588, 0.6288], ["Ta", 0.0952, 0.2715, 0.7696], ["O", 0.1423, 0.7033, 0.2382], ["O", 0.8104, 0.242, 0.0207], ["O", 0.2799, 0.6392, 0.0119], ["O", 0.76, 0.9899, 0.2521], ["O", 0.7105, 0.5706, 0.212], ["O", 0.6115, 0.9587, 0.4959], ["O", 0.1366, 0.1234, 0.6919], ["O", 0.4092, 0.9594, 0.1043], ["Ta", 0.9334, 0.3412, 0.0643], ["O", 0.2603, 0.5637, 0.3444], ["O", 0.3776, 0.9075, 0.4403], ["O", 0.9016, 0.8505, 0.7147], ["O", 0.2973, 0.1637, 0.186], ["O", 0.7099, 0.7295, 0.8326], ["O", 0.9126, 0.4999, 0.0929], ["O", 0.7599, 0.7354, 0.3803], ["Ti", 0.2094, 0.2125, 0.0614], ["Ta", 0.8545, 0.4931, 0.256], ["Ta", 0.2571, 0.487, 0.6561], ["O", 0.4383, 0.1959, 0.5457], ["O", 0.659, 0.165, 0.4065], ["O", 0.2301, 0.0916, 0.4756], ["Ti", 0.6016, 0.6755, 0.7263], ["O", 0.3696, 0.1669, 0.7741], ["Ta", 0.9363, 0.4853, 0.781], ["Ti", 0.3834, 0.3018, 0.8634], ["O", 0.9397, 0.3083, 0.6938], ["O", 0.9724, 0.7005, 0.4789], ["O", 0.2614, 0.6377, 0.7385], ["O", 0.9747, 0.1326, 0.8295], ["O", 0.5285, 0.6327, 0.3694], ["O", 0.8756, 0.0699, 0.6378], ["O", 0.7829, 0.4332, 0.8296], ["Ti", 0.8507, 0.1812, 0.7415], ["Ta", 0.4785, 0.9076, 0.5741], ["O", 0.5893, 0.5203, 0.7205], ["O", 0.3408, 0.8737, 0.865], ["O", 0.5415, 0.3289, 0.8718], ["Ta", 0.1943, 0.9279, 0.4366], ["O", 0.9815, 0.9873, 0.1244], ["O", 0.4799, 0.676, 0.8549], ["O", 0.3725, 0.2554, 0.0187], ["O", 0.6562, 0.3177, 0.6156], ["Ta", 0.816, 0.9107, 0.1157], ["O", 0.1985, 0.764, 0.4622], ["O", 0.1414, 0.5343, 0.54], ["O", 0.3697, 0.4911, 0.5338], ["O", 0.8597, 0.3377, 0.2303], ["O", 0.9181, 0.7877, 0.193], ["O", 0.1397, 0.847, 0.0523], ["Ti", 0.4044, 0.9013, 0.2512], ["O", 0.3472, 0.9937, 0.6513], ["Ta", 0.0088, 0.9826, 0.6969], ["O", 0.2216, 0.3089, 0.6434], ["Ti", 0.6805, 0.1567, 0.9793], ["O", 0.947, 0.6305, 0.85], ["O", 0.1748, 0.0769, 0.9975], ["O", 0.7354, 0.017, 0.0132], ["O", 0.7108, 0.6919, 0.6061], ["O", 0.3985, 0.5102, 0.202], ["Ti", 0.2827, 0.1504, 0.607], ["Ta", 0.4446, 0.1219, 0.1154], ["Ti", 0.6321, 0.0132, 0.3421], ["Ta", 0.5703, 0.2667, 0.4873], ["O", 0.7878, 0.5039, 0.4181], ["Ta", 0.0678, 0.8509, 0.2078], ["O", 0.6988, 0.7936, 0.129], ["O", 0.593, 0.1976, 0.1092], ["O", 0.5146, 0.376, 0.3799], ["O", 0.0015, 0.5369, 0.3187], ["O", 0.049, 0.9266, 0.3543], ["Ta", 0.4218, 0.512, 0.3668], ["O", 0.8898, 0.5368, 0.6348], ["Ti", 0.6471, 0.3827, 0.7663], ["O", 0.7098, 0.1916, 0.816]]}, "run_times": ["r²SCAN and HSE06 on the channel's crystal in our DFT code (8 atoms): 26 s on 16 vCPUs (Intel Xeon).", "melt, quench and vibrations of the glass with PET-MAD, 6 runs (99 atoms): 1,526 to 2,087 s each on 4 vCPUs (AMD EPYC).", "r²SCAN relaxation of the glass in our DFT code, 6 runs (99 atoms): 142 to 1,364 s each on 16 vCPUs (AMD EPYC, Intel Xeon).", "levels of the glass in our DFT code, once with HSE06 and twice with dielectric-dependent PBE0, 6 runs (99 atoms): 264 to 452 s each on 16 vCPUs (AMD EPYC, Intel Xeon).", "melt and quench of the insulator on the channel with PET-MAD, 10 runs (213 atoms): 914 to 1,287 s each on 16 vCPUs (AMD EPYC, Intel Xeon).", "r²SCAN relaxation of the stack in our DFT code, 10 runs (213 atoms): 122 to 420 s each on 16 vCPUs (AMD EPYC, Intel Xeon)."]}